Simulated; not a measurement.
{"formula": "BiPS4", "space_group": "Ibca", "property": "band gap under pressure", "method": {"name": "r²SCAN+rVV10, from cells of slightly less and more volume with the shape and atoms relaxed, at 0 K", "program": "dft", "known_error": "In our tests of r²SCAN on nine mostly stiff crystals without moments, the gap's dE/d ln V was on average 1.0 eV from the measured one and its dE/dP 7 meV per GPa, though a soft crystal's error per GPa can be many times that."}, "notes": ["The slopes leave out spin–orbit coupling, which can change them.", "The remaining notes are on the crystal's structure and ground state.", "Without spin–orbit coupling, the gap in r²SCAN+rVV10 of a compound of Pb, Bi or Po can be far wider than the real one, as it is in PbTe and Bi₂Te₃.", "With spin–orbit coupling a gap in r²SCAN+rVV10 is usually too narrow, so it needn't be nearer the real one than the gap without."], "caution": "Some of these results are doubtful; see the notes after them.", "values": {"gap_slope_with_pressure_meV_per_GPa": -31.7, "gap_slope_with_log_volume_eV": 0.92, "least_direct_gap_slope_with_log_volume_eV": 1.12, "hydrostatic_bulk_modulus_GPa": 29.0}, "structure": {"cell": {"a": 11.058, "b": 10.6, "c": 19.535}, "sites": [["Bi", "8e", 0, 0.25, 0.1059], ["Bi", "8e", 0, 0.25, 0.3624], ["P", "8c", 0.0366, 0, 0.25], ["P", "8d", 0.25, 0.2814, 0], ["S", "16f", 0.0707, 0.0046, 0.6646], ["S", "16f", 0.0958, 0.1108, 0.4964], ["S", "16f", 0.1409, 0.1584, 0.2578], ["S", "16f", 0.2404, 0.1738, 0.0864]], "relaxed_in": "r²SCAN+rVV10", "starting_structure": "a measured one from the Crystallography Open Database"}, "ground_state": {"method": "r²SCAN+rVV10", "program": "dft", "energy_above_hull_meV_per_atom": 0, "band_gap_eV": 1.78, "band_gap_with_spin_orbit_eV": 1.4, "magnetic_order": "none"}, "notes_on_the_results": {"notes": ["With 2% less and more volume (steps of 0.02 in ln V), and the shape and atoms relaxed, the pressure changes by +0.62 and −0.54 GPa, which is a bulk modulus of 29.0 GPa. Each 1% of volume changes a by 0.42%, b by 0.17% and c by 0.40%.", "The r²SCAN+rVV10 gap changes by −16 meV when squeezed and by +21 meV when stretched, so dE/d ln V is 0.92 eV and dE/dP is −31.7 meV per GPa.", "The least direct gap changes by −19 meV when squeezed and by +25 meV when stretched, so its dE/d ln V is 1.12 eV and its dE/dP is −38.6 meV per GPa.", "Its elastic constants didn't settle whether the structure is mechanically stable, and these results are for it with its symmetry kept.", "A slope of under 1 eV in the volume is within the method's error, so even its sign is unsure.", "The remaining notes are on the crystal's structure and ground state.", "An estimate puts this formula's other structure higher. It rests on a stored DFT result in the DFT code's r²SCAN+D4, shifted by a fit to the scale of the DFT code's r²SCAN+rVV10. Only the shift depends on a structure that a learned potential relaxed.", "The ground state's band edges weren't searched for again with spin–orbit coupling, so its gap with that may be too wide."]}, "run_times": {"this_property": ["r²SCAN+rVV10 relaxation in a fixed cell, 6 runs (48 atoms, 32 k-points): from 54 s (4 steps) to 2.2 min (6 steps) on 16 vCPUs, summing to 7.7 min.", "r²SCAN+rVV10 single point with band energies, 3 runs (48 atoms, bands at 13 k-points): from 22 s to 54 s (both of those: 12 k-points) on 16 vCPUs, summing to 99 s.", "Together these used 2.5 vCPU-hours."]}}